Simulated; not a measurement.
{"formula": "Rb3NpF6", "space_group": "C2", "property": "band gap", "method": {"name": "HSE06, without phonons or spin–orbit coupling", "program": "dft", "known_error": "We have no test on such magnets, and in our tests on four magnetic dioxides of actinides HSE06 missed the measured gap by 0.3 eV on average."}, "notes": ["Spin–orbit coupling, which is left out, splits a partly filled f shell, and may change this gap markedly.", "Coordinates of k are in the reciprocal axes of the conventional cell.", "The remaining notes are on the crystal's structure and ground state.", "A partly filled 5f shell has several states in r²SCAN, and a calculation can end in one that is up to 0.1 eV per atom above the lowest, with another gap and another ranking of the magnetic orders.", "The ground state's moments on neptunium are the spins alone, without the orbital moments that spin–orbit coupling brings. The real moments on neptunium, and their order, may be quite different, or they may vanish.", "r²SCAN puts the filled 5f levels of neptunium too high and the empty ones too low, so the real gap may be much wider than r²SCAN's, as it was by 1.5 to 2 eV in our tests of three dioxides.", "r²SCAN can choose the wrong magnetic order, or give one to a crystal that really has none."], "caution": "The crystal's structure or ground state is in some doubt; see the notes after the results.", "structure": {"cell": {"a": 11.793, "b": 6.805, "c": 6.842, "beta": 126.22}, "sites": [["Rb", "2a", 0, 0, 0], ["Rb", "4c", 0.2522, 0.9775, 0.7269], ["Np", "2b", 0, 0.5052, 0.5], ["F", "4c", 0.0723, 0.2614, 0.3631], ["F", "4c", 0.0773, 0.7165, 0.3362], ["F", "4c", 0.2206, 0.5775, 0.8471]], "relaxed_in": "r²SCAN", "starting_structure": "a calculated one from the Alexandria database"}, "values": {"band_gap_eV": 2.41, "gap_type": "direct", "valence_top_at": "Γ", "conduction_bottom_at": "Γ", "least_direct_gap_eV": 2.41, "band_gap_with_spin_orbit_eV": null}, "ground_state": {"method": "r²SCAN", "program": "dft", "energy_above_hull_meV_per_atom": 53, "band_gap_eV": 1.12, "band_gap_with_spin_orbit_eV": 0.84, "magnetic_order": "ferromagnetic", "kind_of_order_is_decided_in_this_method": false}, "notes_on_the_results": {"notes": ["Both edges belong to the majority spin.", "The valence bands are as high at the zone-boundary point k = (0.5, 0.5, −0.5), to within 0.01 eV.", "HSE06 with spin–orbit coupling isn't set up here for magnets. The change that the coupling makes in r²SCAN would leave a gap of 2.14 eV, but what it does to this partly filled shell there needn't hold in HSE06.", "The remaining notes are on the crystal's structure and ground state.", "The magnetic order is undecided, since the lowest states are too close to rank with confidence."]}, "run_times": {"this_property": ["HSE06 single point with band energies, 2 runs (10 atoms, 3×3×3 k-mesh, bands at 7 k-points, spin-polarised): 6.4 to 7.2 min each on 16 vCPUs (Intel Xeon).", "PBEsol+U single point, 2 runs (10 atoms, 16 k-points, spin-polarised): 18 to 36 s each on 4 vCPUs (Intel Xeon).", "PBEsol+U search for the lowest filling of the orbitals (10 atoms, 16 k-points, spin-polarised, light settings): 61 s on 4 vCPUs (Intel Xeon).", "HSE06 single point with band energies, with its SCF unconverged (10 atoms, 3×3×3 k-mesh, bands at 7 k-points, spin-polarised): 43 s on 16 vCPUs (Intel Xeon).", "Together these used 3.9 vCPU-hours."]}}